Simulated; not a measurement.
{"formula": "KLiPuBr6", "space_group": "P-31c", "property": "band gap", "method": {"name": "HSE06, without phonons or spin–orbit coupling", "program": "dft", "known_error": "We have no test on such magnets, and in our tests on four magnetic dioxides of actinides HSE06 missed the measured gap by 0.3 eV on average."}, "notes": ["The least direct gap is taken within one spin.", "Spin–orbit coupling, which is left out, splits a partly filled f shell, and may change this gap markedly.", "The remaining notes are on the crystal's structure and ground state.", "A partly filled 5f shell has several states in r²SCAN, and a calculation can end in one that is up to 0.1 eV per atom above the lowest, with another gap and another ranking of the magnetic orders.", "r²SCAN puts the filled 5f levels of plutonium too high and the empty ones too low, so the real gap may be much wider than r²SCAN's, as it was by 1.5 to 2 eV in our tests of three dioxides.", "r²SCAN+rVV10 can choose the wrong magnetic order, or give one to a crystal that really has none."], "caution": "The crystal's structure or ground state is in some doubt; see the notes after the results.", "values": {"band_gap_eV": 2.23, "gap_type": "indirect", "valence_top_at": "Γ", "conduction_bottom_at": "M", "least_direct_gap_eV": 2.27, "least_direct_gap_at": "M", "band_gap_with_spin_orbit_eV": null}, "structure": {"cell": {"a": 7.09, "c": 13.798}, "sites": [["K", "2b", 0, 0, 0], ["Li", "2c", "1/3", "2/3", 0.25], ["Pu", "2d", "2/3", "1/3", 0.25], ["Br", "12i", -0.003, 0.366, 0.6361]], "relaxed_in": "r²SCAN+rVV10", "starting_structure": "a calculated one from the Alexandria database"}, "ground_state": {"method": "r²SCAN+rVV10", "program": "dft", "energy_above_hull_meV_per_atom": 25, "band_gap_eV": 0.94, "band_gap_with_spin_orbit_eV": 0.85, "magnetic_order": "ferromagnetic", "kind_of_order_is_decided_in_this_method": false}, "notes_on_the_results": {"notes": ["Both edges belong to the majority spin.", "HSE06 with spin–orbit coupling isn't set up here for magnets. The change that the coupling makes in r²SCAN+rVV10 would leave a gap of 2.13 eV, but what it does to this partly filled shell there needn't hold in HSE06.", "The remaining notes are on the crystal's structure and ground state.", "The ground state's moments on plutonium are the spins alone, without the orbital moments that spin–orbit coupling brings. The real moments on plutonium, and their order, may be quite different, or they may vanish.", "The magnetic order is undecided, since the lowest states are too close to rank with confidence.", "A distortion to a lower symmetry strains the crystal by up to 1.1% and shifts atoms by up to 0.05 Å, which is averaged out in the structure that is given.", "A run with spin–orbit coupling can settle in several states, so it was started both afresh and from the saved density of a run without the coupling. The two ended 1 meV per Pu atom apart, which is too close to rank. The values with the coupling are those of the start from the density, and the fresh start had a gap of 1.05 eV. These starts can't rule out a still lower state. Each run that read the density was on the DFT code, and its time includes a repeat of the run that saved it."]}, "run_times": {"this_property": ["HSE06 single point with band energies, 2 runs (18 atoms, 18 k-points, bands at 4 k-points, spin-polarised): 6.6 to 16 min each on 32 vCPUs (Intel Xeon).", "PBEsol+U single point, 2 runs (18 atoms, 4 k-points, spin-polarised): 15 s to 2.1 min each on 4 vCPUs (Intel Xeon).", "PBEsol+U search for the lowest filling of the orbitals (18 atoms, 4 k-points, spin-polarised, light settings): 8.8 min on 4 vCPUs (Intel Xeon).", "Together these used 13 vCPU-hours."]}}